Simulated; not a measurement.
{"material": "amorphous Si₀.₇B₀.₃O₁.₈₅ on monolayer WSe₂", "family": "amorphous insulators on monolayer channels", "design": {"channel": "WSe2", "host": "Si", "guest": "B", "share": 0.3, "nitrogen": 0}, "what": "one cell of amorphous Si₀.₇B₀.₃O₁.₈₅", "formula": "B12O74Si28", "method": "Quenched from the melt with the learned potential PET-MAD, which also gave the vibrations, and relaxed with its cell in r²SCAN (our DFT code). The gap with vibrations is from one snapshot, so its difference from the gap at rest is noisy. A gap is at Γ. It passes over one filled level for every 20 anions, and up to as many empty ones that are spread over fewer than ten atoms. The optical permittivity is from r²SCAN in VASP.", "check_against_measurements": {"summary": "This method failed its check, against 20 barriers for holes by photoemission on MoS₂ and WS₂ of one or more layers. A change of insulator was 1.31 eV off (root mean square), where 0.5 was allowed and predicting no change gives 1.28. The values were 1.0 eV off, and the worst, one each of TiO₂ and ZnO, 2.5 eV. Three changes of channel on silica were 0.95 eV off, against 0.57. Six conduction edges by internal photoemission were from 0.4 eV too low to 1.4 eV too high. These figures are from before hydrogen was tethered to the anions in the melt. The channel's gap, which the barrier for electrons subtracts, is unchecked, as are the density, the permittivity and the bonds.", "properties": {}}, "caveats": ["By our own rule, a cell is partly crystallised if its cations' strongest Bragg peak is over half a perfect crystal's. Glassy ones have 0.15 to 0.4 of it, and some lie between.", "The hybrid's gaps of these glasses can miss those of real films by about 2 eV either way. Silica's is 9.9 eV against a measured 8.9 (Afanas'ev and Stesmans, 2000)."], "quench_ps": 13.8, "partly_crystallised": false, "density_g_cm3": 2.096, "optical_permittivity_zz": 2.114, "gap_ev": {"r2scan": 6.385, "hse06": 7.52, "dielectric_dependent_pbe0": 10.614, "dielectric_dependent_pbe0_with_vibrations": 10.262}, "cations": {"B": {"anions_around": 3.0, "median_bond_angstrom": 1.367}, "Si": {"anions_around": 4.0, "median_bond_angstrom": 1.618}}, "largest_force_left_ev_angstrom": 0.037, "structure_from_learned_potential": {"lattice_angstrom": [[11.687, 0.0, 0.0], [0.0, 11.687, 0.0], [0.0, 0.0, 11.687]], "sites_fractional": [["O", 0.8879, 0.7294, 0.609], ["O", 0.3994, 0.0464, 0.2727], ["O", 0.7866, 0.4354, 0.4417], ["Si", 0.6854, 0.9871, 0.2915], ["B", 0.0858, 0.8252, 0.905], ["O", 0.972, 0.9847, 0.343], ["O", 0.4814, 0.5521, 0.8822], ["Si", 0.105, 0.8851, 0.1281], ["Si", 0.2855, 0.7548, 0.2614], ["O", 0.0821, 0.3865, 0.3708], ["B", 0.1726, 0.5424, 0.5935], ["O", 0.164, 0.8117, 0.2279], ["O", 0.4668, 0.2148, 0.0642], ["B", 0.4065, 0.6357, 0.1169], ["Si", 0.5382, 0.0693, 0.7338], ["B", 0.6257, 0.2977, 0.686], ["Si", 0.8508, 0.8725, 0.889], ["O", 0.2664, 0.7329, 0.3983], ["Si", 0.4773, 0.432, 0.8114], ["O", 0.7112, 0.3013, 0.6059], ["O", 0.6, 0.3894, 0.7575], ["O", 0.231, 0.0897, 0.6823], ["Si", 0.2069, 0.1187, 0.5505], ["Si", 0.3612, 0.284, 0.0055], ["O", 0.9179, 0.4997, 0.2668], ["O", 0.0375, 0.1394, 0.998], ["O", 0.1128, 0.459, 0.6481], ["B", 0.4945, 0.6987, 0.4713], ["O", 0.1359, 0.6532, 0.5811], ["Si", 0.8137, 0.3186, 0.5133], ["O", 0.989, 0.8882, 0.8835], ["O", 0.1922, 0.2556, 0.5222], ["O", 0.5178, 0.6469, 0.3689], ["O", 0.2991, 0.3888, 0.0764], ["O", 0.6384, 0.0239, 0.8181], ["Si", 0.3508, 0.1372, 0.3589], ["Si", 0.1682, 0.0897, 0.9963], ["O", 0.1494, 0.7734, 0.8212], ["O", 0.3731, 0.6669, 0.0094], ["O", 0.2015, 0.0125, 0.8859], ["O", 0.9001, 0.5547, 0.9574], ["O", 0.6994, 0.8378, 0.5741], ["O", 0.9097, 0.1864, 0.1892], ["Si", 0.7905, 0.461, 0.3048], ["O", 0.1308, 0.5098, 0.186], ["O", 0.517, 0.6092, 0.1434], ["O", 0.7078, 0.1188, 0.2555], ["O", 0.092, 0.0531, 0.5143], ["O", 0.8314, 0.7467, 0.948], ["O", 0.3184, 0.0749, 0.4788], ["Si", 0.5608, 0.5635, 0.2674], ["Si", 0.5925, 0.9087, 0.525], ["O", 0.3239, 0.6362, 0.2013], ["O", 0.2316, 0.1984, 0.3157], ["Si", 0.4365, 0.3706, 0.3773], ["O", 0.9003, 0.9452, 0.5568], ["O", 0.9606, 0.3988, 0.7999], ["O", 0.9705, 0.9029, 0.1582], ["O", 0.5627, 0.2001, 0.6983], ["B", 0.2649, 0.7768, 0.798], ["Si", 0.4536, 0.9539, 0.1888], ["O", 0.1027, 0.45, 0.9703], ["B", 0.8558, 0.6444, 0.896], ["O", 0.4636, 0.6364, 0.5658], ["O", 0.8305, 0.2203, 0.4141], ["O", 0.6989, 0.5576, 0.2691], ["O", 0.0731, 0.6195, 0.3724], ["O", 0.5023, 0.8151, 0.4786], ["O", 0.8355, 0.6345, 0.7817], ["O", 0.4492, 0.0099, 0.0613], ["O", 0.0745, 0.8312, 0.4675], ["O", 0.1736, 0.005, 0.1071], ["Si", 0.9793, 0.4263, 0.6661], ["Si", 0.1962, 0.3113, 0.393], ["Si", 0.8258, 0.8514, 0.6258], ["Si", 0.2896, 0.01, 0.7785], ["O", 0.3377, 0.6852, 0.8131], ["O", 0.9325, 0.3231, 0.5863], ["B", 0.9137, 0.9338, 0.2556], ["Si", 0.4046, 0.511, 0.5781], ["O", 0.4751, 0.4204, 0.5006], ["B", 0.6788, 0.029, 0.9274], ["O", 0.776, 0.9693, 0.9576], ["B", 0.3984, 0.6344, 0.9003], ["O", 0.5356, 0.989, 0.6218], ["O", 0.3085, 0.875, 0.7499], ["O", 0.9156, 0.3318, 0.0097], ["B", 0.8771, 0.6335, 0.6727], ["Si", 0.8032, 0.2159, 0.2758], ["O", 0.4164, 0.0626, 0.8011], ["Si", 0.0519, 0.5045, 0.2999], ["O", 0.3841, 0.8385, 0.2115], ["O", 0.3967, 0.4603, 0.7045], ["O", 0.758, 0.3419, 0.2404], ["O", 0.1188, 0.807, 0.015], ["O", 0.6234, 0.0987, 0.0045], ["O", 0.3014, 0.3969, 0.3613], ["O", 0.6404, 0.988, 0.4223], ["Si", 0.9683, 0.4356, 0.9326], ["O", 0.9061, 0.5341, 0.6225], ["O", 0.4506, 0.2332, 0.3756], ["O", 0.0975, 0.2991, 0.1374], ["Si", 0.1385, 0.7112, 0.4541], ["Si", 0.1619, 0.4137, 0.0916], ["B", 0.5128, 0.1086, 0.0407], ["O", 0.7994, 0.913, 0.2655], ["O", 0.5866, 0.93, 0.2144], ["O", 0.4138, 0.3362, 0.8888], ["Si", 0.9853, 0.2365, 0.0843], ["O", 0.5112, 0.4344, 0.2815], ["O", 0.8108, 0.8823, 0.7581], ["O", 0.2725, 0.5164, 0.5407], ["O", 0.2589, 0.1929, 0.9882], ["Si", 0.0095, 0.9525, 0.472]]}, "structure_after_r2scan": {"lattice_angstrom": [[11.609, 0.315, 0.612], [0.315, 11.695, 0.444], [0.612, 0.444, 12.31]], "sites_fractional": [["O", 0.8729, 0.713, 0.6069], ["O", 0.4371, 0.0815, 0.2647], ["O", 0.8095, 0.4355, 0.4481], ["Si", 0.7006, 0.9908, 0.3157], ["B", 0.0855, 0.8191, 0.9288], ["O", 0.9894, 0.9997, 0.343], ["O", 0.5011, 0.5424, 0.8739], ["Si", 0.1276, 0.9073, 0.122], ["Si", 0.2999, 0.7727, 0.2613], ["O", 0.0774, 0.3938, 0.3507], ["B", 0.1584, 0.5271, 0.5807], ["O", 0.1894, 0.8477, 0.2228], ["O", 0.4278, 0.1801, 0.0543], ["B", 0.4483, 0.6642, 0.1143], ["Si", 0.5251, 0.07, 0.7279], ["B", 0.6275, 0.2908, 0.6785], ["Si", 0.8479, 0.8589, 0.883], ["O", 0.2549, 0.7091, 0.3782], ["Si", 0.4905, 0.4294, 0.8081], ["O", 0.7121, 0.2826, 0.5944], ["O", 0.6109, 0.3865, 0.7386], ["O", 0.2315, 0.0717, 0.6564], ["Si", 0.1993, 0.0972, 0.5326], ["Si", 0.3527, 0.2735, 0.9846], ["O", 0.9119, 0.5027, 0.2526], ["O", 0.0277, 0.1454, 0.0009], ["O", 0.1104, 0.4339, 0.6378], ["B", 0.5, 0.7048, 0.4915], ["O", 0.092, 0.6004, 0.5204], ["Si", 0.8278, 0.3117, 0.5156], ["O", 0.9768, 0.8663, 0.9193], ["O", 0.1558, 0.2307, 0.5009], ["O", 0.5096, 0.6717, 0.3866], ["O", 0.2883, 0.3799, 0.0491], ["O", 0.6226, 0.0027, 0.7986], ["Si", 0.3661, 0.1586, 0.3501], ["Si", 0.1621, 0.1039, 0.9711], ["O", 0.1525, 0.7669, 0.8464], ["O", 0.4551, 0.6773, 0.0037], ["O", 0.1762, 0.0308, 0.8639], ["O", 0.8855, 0.5435, 0.9257], ["O", 0.69, 0.8484, 0.6231], ["O", 0.9033, 0.1888, 0.1975], ["Si", 0.792, 0.4641, 0.3194], ["O", 0.1263, 0.5068, 0.1548], ["O", 0.5441, 0.6403, 0.1695], ["O", 0.7085, 0.1284, 0.2931], ["O", 0.1016, 0.0109, 0.5142], ["O", 0.8058, 0.7333, 0.9317], ["O", 0.3174, 0.0745, 0.4532], ["Si", 0.5574, 0.5864, 0.2933], ["Si", 0.5945, 0.9085, 0.5491], ["O", 0.3426, 0.6801, 0.1735], ["O", 0.254, 0.2307, 0.3036], ["Si", 0.4206, 0.3878, 0.404], ["O", 0.8922, 0.9322, 0.5434], ["O", 0.9657, 0.3709, 0.8022], ["O", 0.9939, 0.9363, 0.1637], ["O", 0.556, 0.202, 0.7034], ["B", 0.2711, 0.7747, 0.8233], ["Si", 0.4802, 0.9612, 0.2166], ["O", 0.0902, 0.4442, 0.9552], ["B", 0.8265, 0.6347, 0.8787], ["O", 0.475, 0.6296, 0.5799], ["O", 0.8515, 0.2196, 0.4199], ["O", 0.6935, 0.5632, 0.3042], ["O", 0.0651, 0.6294, 0.3184], ["O", 0.5133, 0.8162, 0.51], ["O", 0.7907, 0.6341, 0.7766], ["O", 0.4793, 0.9818, 0.0855], ["O", 0.0564, 0.8095, 0.443], ["O", 0.1959, 0.0211, 0.0757], ["Si", 0.9751, 0.405, 0.6711], ["Si", 0.1858, 0.3159, 0.3911], ["Si", 0.8272, 0.8433, 0.6326], ["Si", 0.2779, 0.0099, 0.766], ["O", 0.3486, 0.6866, 0.848], ["O", 0.9318, 0.3106, 0.5954], ["B", 0.936, 0.9556, 0.2621], ["Si", 0.4, 0.5163, 0.6009], ["O", 0.4566, 0.4201, 0.5205], ["B", 0.6606, 0.0171, 0.8979], ["O", 0.7576, 0.959, 0.9309], ["B", 0.433, 0.6357, 0.9079], ["O", 0.5201, 0.0038, 0.6184], ["O", 0.3095, 0.8726, 0.7652], ["O", 0.9018, 0.3339, 0.0157], ["B", 0.8518, 0.6196, 0.6769], ["Si", 0.8057, 0.2199, 0.2974], ["O", 0.3957, 0.0672, 0.7915], ["Si", 0.0468, 0.5082, 0.2707], ["O", 0.402, 0.8585, 0.2681], ["O", 0.3967, 0.4616, 0.7231], ["O", 0.7526, 0.3486, 0.2711], ["O", 0.1347, 0.8221, 0.0246], ["O", 0.5986, 0.0966, 0.961], ["O", 0.2803, 0.4091, 0.4086], ["O", 0.6608, 0.9719, 0.4433], ["Si", 0.9604, 0.4237, 0.9212], ["O", 0.8913, 0.5153, 0.6472], ["O", 0.4498, 0.2534, 0.3861], ["O", 0.086, 0.2969, 0.126], ["Si", 0.1182, 0.6885, 0.4156], ["Si", 0.1498, 0.409, 0.0684], ["B", 0.5014, 0.0874, 0.032], ["O", 0.8236, 0.9276, 0.2804], ["O", 0.6113, 0.936, 0.2453], ["O", 0.4417, 0.3257, 0.8888], ["Si", 0.9753, 0.2386, 0.0868], ["O", 0.4875, 0.4688, 0.3092], ["O", 0.8567, 0.8729, 0.7514], ["O", 0.2693, 0.5544, 0.5831], ["O", 0.2466, 0.209, 0.9442], ["Si", 0.0101, 0.939, 0.4621]]}, "run_times": ["r²SCAN and HSE06 on the channel in our DFT code, 2 runs (3 to 12 atoms): 24 to 45 s each on 16 vCPUs (AMD EPYC, Intel Xeon).", "melt, quench and vibrations of the glass with PET-MAD, 6 runs (114 atoms): 1,410 to 1,624 s each on 4 vCPUs (Intel Xeon).", "r²SCAN relaxation of the glass in our DFT code, 6 runs (114 atoms): 111 to 487 s each on 16 vCPUs (AMD EPYC, Intel Xeon).", "levels of the glass in our DFT code, once with HSE06 and twice with dielectric-dependent PBE0, 6 runs (114 atoms): 190 to 343 s each on 16 vCPUs (AMD EPYC).", "melt and quench of the film with PET-MAD, 16 runs (146 atoms): 2,029 to 3,299 s each on 4 vCPUs (AMD EPYC).", "relaxation of the sheet on the film with PET-MAD and D3, 16 runs (182 atoms): 322 to 1,166 s each on 4 vCPUs (AMD EPYC, Intel Xeon).", "r²SCAN+rVV10 relaxation of the stack in our DFT code, 16 runs (182 atoms): 78 to 187 s each on 16 vCPUs (AMD EPYC, Intel Xeon)."]}